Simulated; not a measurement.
{"formula": "InCrO4F", "space_group": "C2/m", "property": "electric field gradients and quadrupole couplings", "method": {"name": "r²SCAN", "program": "dft", "known_error": "In our tests on 74 crystals, 83 quadrupole couplings of various elements lay typically 10% from the measured ones, and within 25% four times in five, though small ones can be far off."}, "notes": ["The gradients are for atoms at rest. Vzz is the tensor's principal value of largest size. A coupling is the size of eQVzz/h, for the isotope's tabulated quadrupole moment Q (Stone, IAEA, INDC(NDS)-0833, 2021). A site's number counts its element's sites in the structure's order.", "Spin–orbit coupling is left out, which can move the gradients at and beside In. In our tests it moved some heavy elements' by next to nothing, and Bi's in Bi₂Se₃ by over half.", "The remaining notes are on the crystal's structure and ground state.", "In a chromate or an alkali metal's vanadate, the gap in r²SCAN can be too wide, as four were by 15 to 23% in our tests."], "caution": "Some of these results are doubtful; see the notes after them.", "values": {"sites": {"In": {"Vzz_1e21_V_per_m2": 2.76, "asymmetry": 0.31, "Vzz_axis": "at 59° to its shortest bond (to F)", "isotope": "115In", "quadrupole_coupling_size_MHz": 51.5, "highest_NQR_line_MHz": 8.52}, "Cr": {"Vzz_1e21_V_per_m2": -1.03, "asymmetry": 0.31, "isotope": "53Cr", "quadrupole_coupling_size_MHz": 3.75, "highest_NQR_line_MHz": 1.9}, "O1": {"Vzz_1e21_V_per_m2": 5.58, "asymmetry": 0.15, "isotope": "17O", "quadrupole_coupling_size_MHz": 3.45, "highest_NQR_line_MHz": 1.03}, "O2": {"Vzz_1e21_V_per_m2": 5.87, "asymmetry": 0.25, "isotope": "17O", "quadrupole_coupling_size_MHz": 3.63, "highest_NQR_line_MHz": 1.08}, "O3": {"Vzz_1e21_V_per_m2": 5.81, "asymmetry": 0.11, "isotope": "17O", "quadrupole_coupling_size_MHz": 3.6, "highest_NQR_line_MHz": 1.08}, "F": {"Vzz_1e21_V_per_m2": 8.03, "asymmetry": 0.88}}}, "structure": {"cell": {"a": 8.607, "b": 6.9, "c": 8.431, "beta": 119.31}, "sites": [["In", "4i", 0.1744, 0, 0.2082], ["Cr", "4i", 0.3528, 0, 0.6885], ["O", "4i", 0.1998, 0, 0.4724], ["O", "4i", 0.4515, 0, 0.2982], ["O", "8j", 0.1703, 0.3081, 0.2114], ["F", "4i", 0.1065, 0, 0.9325]], "relaxed_in": "r²SCAN", "starting_structure": "a calculated one from the Alexandria database"}, "ground_state": {"method": "r²SCAN", "program": "dft", "energy_above_hull_meV_per_atom": 0, "magnetic_order": "none"}, "notes_on_the_results": {"notes": ["By Löwdin's projections, In's p orbital along the axis of Vzz holds 0.33 electrons, and the two across it 0.35 each on average. These counts move charge from anions to cations, so they compare only between sites with like neighbours, and to about 0.03 electron. In our tests an imbalance of under 0.2 electron followed the gradient poorly.", "Where the asymmetry is near 1, Vzz's sign and axis say little."]}, "run_times": {"this_property": ["r²SCAN single point with electric field gradients (14 atoms, 180 k-points): 21 s on 4 vCPUs (AMD EPYC).", "r²SCAN single point (14 atoms, 180 k-points): 23 s on 4 vCPUs (AMD EPYC).", "Together these used 2.9 vCPU-minutes."]}}